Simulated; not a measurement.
{"formula": "Nb4Pt5Ge5", "space_group": "I-4", "property": "spin–orbit splittings at the band edges", "method": {"name": "r²SCAN with spin–orbit coupling", "program": "dft", "known_error": "In our tests on 11 semiconductors with no atom heavier than tellurium, r²SCAN's split-off energies were typically 5% under the measured ones (in Carrier and Wei, arXiv:cond-mat/0403409), while its gaps are usually too narrow, and its spin splittings have had only one test against measurement (Sakano et al., arXiv:1205.3005)."}, "notes": ["The bands, and so the gap, were made self-consistent with spin–orbit coupling, with no atom moved.", "Coordinates of k are in the reciprocal axes of the conventional cell.", "The remaining notes are on the crystal's structure and ground state.", "In an intermetallic compound, boride, carbide or silicide of a transition metal, the gap in r²SCAN can be too wide as well as too narrow."], "structure": {"cell": {"a": 9.469, "c": 6.031}, "sites": [["Nb", "8g", 0.0994, 0.2004, 0.2502], ["Pt", "2a", 0, 0, 0], ["Pt", "8g", 0.1053, 0.7104, 0.4859], ["Ge", "2c", 0, 0.5, 0.25], ["Ge", "8g", 0.0917, 0.2156, 0.7537]], "relaxed_in": "r²SCAN", "starting_structure": "a calculated one from the Open Quantum Materials Database"}, "values": {"r²SCAN_gap_without_the_coupling_eV": 0.99, "r²SCAN_gap_with_the_coupling_eV": 0.98, "valence_top_at": "near k = (0.04, 0, 0.54)", "conduction_bottom_at": "near k = (0.51, 0.47, 0)", "valence_spin_splitting_meV": 4, "conduction_spin_splitting_meV": 4, "conduction_spin_splitting_coefficient_α_eV_Å": 0.11}, "ground_state": {"method": "r²SCAN", "program": "dft", "energy_above_hull_meV_per_atom": 2, "magnetic_order": "none"}, "notes_on_the_results": {"notes": ["Without the coupling, neither edge is a threefold level that lies clear of the other bands, so no split-off energy is given.", "Spins at the valence edge: the band's two branches lie 3.9 meV apart. The edge is a valley away from the k-points at which time reversal makes them meet, so it has no linear coefficient. Of such points the band comes nearest to the edge at Γ, 47 meV lower, near which its branches part by 2αk, with α of 0.12 eV Å across [0 0 1] and next to nothing along it.", "Spins at the conduction edge: the band's two branches lie 4.5 meV apart. The edge lies 0.022 Å⁻¹ from the zone-boundary point k = (0.5, 0.5, 0), where time reversal makes them meet, and under 1 meV lower than the band there. Near that point they part by 2αk, with a linear coefficient α of 0.11 eV Å roughly along [0 1 0], 0.05 along [0 0 1], and next to nothing at right angles to both. The spins mix Rashba's pattern with a radial one. Their component along any one axis makes up at most 84% of their squared length, with each direction of k weighted by its splitting squared. The points that are equivalent to it, or nearly, have other axes, and over them all the share is 42%. Rashba's pattern makes up 37% of the spins' squared length, with the same weights."]}, "run_times": {"this_property": ["r²SCAN+SOC single point with band energies (14 atoms, 32 k-points, with a search for the band edges over many further k-points): 30 s on 16 vCPUs (AMD EPYC)."]}}